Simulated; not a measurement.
{"formula": "EuAg2", "space_group": "Imma", "property": "Bader charges", "method": {"name": "r²SCAN, with Bader's analysis of the density", "program": "our DFT code", "known_error": "In our tests on over 100 crystals, our DFT code's and VASP's mean charges of an element differed by 0.01 e in the median, and by about 0.3 e at most, in perchlorates, where our DFT code's match a calculation with all the electrons."}, "notes": ["A Bader charge is not an oxidation state: in a salt it's usually smaller, and in an alloy it also counts how the atoms share the space.", "Our own script averages the atoms' charges, and gives any maximum of the density on a bond between two like atoms of a non-metal or metalloid to those atoms.", "Electrons between the atoms, as in an electride, count as an atom's unless the density has a maximum there.", "The remaining notes are on the crystal's structure and ground state.", "r²SCAN puts Eu's filled 4f levels too high, which narrows the gap of a compound of divalent Eu or closes it, and its volume can be 5% too small.", "r²SCAN can choose the wrong magnetic order in a metal."], "caution": "The crystal's structure or ground state is in some doubt; see the notes after the results.", "structure": {"cell": {"a": 4.772, "b": 7.439, "c": 8.188}, "sites": [["Eu", "4e", 0, 0.25, 0.0437], ["Ag", "8h", 0, 0.0521, 0.6633]], "relaxed_in": "r²SCAN", "starting_structure": "a measured one from the Crystallography Open Database"}, "values": {"mean_charges_e": {"Eu": 1.29, "Ag": -0.65}, "mean_basin_volumes_Å3": {"Eu": 21.7, "Ag": 25.5}}, "ground_state": {"method": "r²SCAN", "program": "our DFT code", "energy_above_hull_meV_per_atom": 0, "magnetic_order": "ferromagnetic", "kind_of_order_is_decided_in_this_method": false}, "notes_on_the_results": {"notes": ["The remaining notes are on the crystal's structure and ground state.", "Learned potentials relaxed some other structures of this formula and put them higher, and DFT didn't calculate them, so one may still be lower.", "The magnetic order is undecided, since the lowest states are too close to rank with confidence."]}, "run_times": {"this_property": ["Our DFT code, r²SCAN single point with Bader charges (6 atoms, 768 k-points, spin-polarised): 48 s on 16 vCPUs (AMD EPYC)."]}}